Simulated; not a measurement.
{"formula": "BaSrNbWO6", "space_group": "F-43m", "property": "refractive index and optical absorption", "method": {"name": "r²SCAN+U by independent particles, moved to HSE06's gap, without excitons, local fields, phonons or spin–orbit coupling", "program": "dft", "known_error": "We have no test on magnets, and in our tests on 54 other crystals with direct gaps over 1.2 eV, it missed the refractive index measured below the gap by 3% on average."}, "notes": ["Those differ slightly, which adds to the error of any difference between the runs, and can by itself fail a check.", "In a magnet one shift for all transitions is crude, and those within an ion's own shell, which colour many such crystals, are missing. Its magnetic order, with its orbitals, has less symmetry than the given structure, and so adds to any difference between polarisations. Domains, or warmth, would average that part out. If p, d or f levels of W form a band edge, spin–orbit coupling mixes them, which can brighten a weak or forbidden transition, though not one that parity forbids.", "Spin–orbit coupling, which is left out, may change the gap and this spectrum.", "The onsets share the error of HSE06's gap. In our one test on a magnet of a 4d or 5d metal HSE06's gap was about 2 eV wider than the measured one, and in 44 magnetic insulators of 3d metals it missed by 0.7 eV on average.", "The remaining notes are on the crystal's structure and ground state.", "The gap in r²SCAN+U may be too narrow, but a U on Mo or W can also open a gap in a crystal that is really a metal.", "The magnetic orders were compared without spin–orbit coupling, which is strong on W, and can change which is lowest.", "r²SCAN+U can choose the wrong magnetic order, or give one to a crystal that really has none."], "caution": "Some of these results are doubtful; see the notes after them.", "values": {"refractive_index_at_long_wavelengths": 2.86, "electronic_permittivity": 8.19, "refractive_index_at_589_nm": 1.18, "abbe_number": null, "onset_of_direct_absorption_at_1_per_μm_eV": 1.51, "onset_above_band_gap_eV": 1.27, "onset_of_direct_absorption_at_10_per_μm_eV": 1.59, "direct_absorption_at_589_nm_per_μm": 44, "efficiency_of_an_ideal_solar_cell_0.5_μm_thick_by_direct_absorption_percent": 0.8}, "structure": {"cell": {"a": 8.157}, "sites": [["Ba", "4a", 0, 0, 0], ["Sr", "4b", 0.5, 0.5, 0.5], ["Nb", "4c", 0.25, 0.25, 0.25], ["W", "4d", 0.75, 0.75, 0.75], ["O", "24g", 0.0058, 0.25, 0.25]], "relaxed_in": "r²SCAN+U (U = 3 eV on W)", "starting_structure": "a calculated one from the Materials Project"}, "ground_state": {"method": "r²SCAN+U", "program": "dft", "energy_above_hull_meV_per_atom": 55, "magnetic_order": "antiferromagnetic"}, "notes_on_the_results": {"notes": ["Every transition is moved down by 0.44 eV, which makes the least direct gap 0.88 eV, as in HSE06. The band gap in HSE06 is 0.24 eV, and without phonons nothing is absorbed between the two.", "The transition across r²SCAN+U's least direct gap is weak: its Kane energy 2|p|²/m is 0.04 eV, as a mean over polarisations. That is summed over the 2 transitions within about 0.03 eV of the lowest. The first transition at that point whose mean Kane energy is 1 eV or more lies 0.82 eV higher.", "Direct absorption that is under 1 per μm, but can still matter in a thick piece, begins at the least direct gap of 0.88 eV.", "The polarisations' onsets lie close together: their spread, from where one reaches 1 per μm to where all do, is 0.08 eV.", "Up to 8 eV, the mean ε₂, smoothed by 0.1 eV, has peaks of 23 at 1.7 eV and 6.3 at 5.1 eV.", "Light of 589 nm lies above the direct gap, so the index there is the real part of a complex one, which we haven't tested and which can change fast with the wavelength. The mean index doesn't rise from 656 nm to 486, where it is 1.97 and 1.09, so it has no Abbe number.", "Sunlight (AM1.5G) offers 69.0 mA/cm² above the band gap of 0.24 eV, of which a film 500 nm thick on a mirror, with no reflection at its front, absorbs 29.5 by direct transitions. With only the radiative loss of a perfect absorber with that gap, a film's efficiency would be 0.8%. With so indirect a gap a real film also absorbs with a phonon's help, as silicon does, and could be far more efficient.", "The order of its spins splits polarisations that the given structure makes alike, so the spread of the onsets is unsure, and the birefringence may owe something to that order.", "HSE06 can hold up moments and open a false gap in a compound of a 4d or 5d metal that is really a metal, as many ruthenates and molybdates are.", "The remaining notes are on the crystal's structure and ground state.", "The lowest calculated mixture of competing phases rests on the fitted energy of W, with which that metal's compounds are usually off by 0.1 eV for each of its atoms, and seldom by over 0.3. Alloys and other metal-rich compounds of W are left out in r²SCAN+U, and one of them might lower the mixture."]}, "run_times": {"this_property": ["HSE06 single point (20 atoms, 32 k-points, spin-polarised): 40 s on 16 vCPUs (AMD EPYC).", "PBEsol+U single point (20 atoms, 8 k-points, spin-polarised): 9 s on 4 vCPUs (AMD EPYC).", "HSE06 single point (20 atoms, 32 k-points, spin-polarised): 1.8 min on 16 vCPUs (AMD EPYC).", "r²SCAN+U single point with independent-particle optics, 2 runs (20 atoms, 150 k-points, spin-polarised): 59 s (1 k-point for the optics, 66 empty bands) and 12 min (99 empty bands, k·p interpolation between the k-points) on 16 vCPUs (AMD EPYC).", "Together these used 4.2 vCPU-hours."]}}